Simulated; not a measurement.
{"subject": "Segregation of H as an interstitial to the (211) twin boundary of CuAl2 (θ phase)", "series": ["Guests as interstitials at the (211) twin boundary of CuAl2 (θ phase), in which the guest changes", "H as an interstitial at the grain boundaries of CuAl2 (θ phase), in which the boundary changes"], "method": "Plane-wave PAW r²SCAN, at a cutoff of 510 eV, with no spin–orbit coupling, zero-point energy or entropy. The periodic cell has 144 sites and one guest for every 0.74 nm² of the boundary, 8.4 Å from its images. Its size is fixed, and its second boundary, whose atoms are held, is 14.1 Å away. The learned potential PET-MAD proposed forms at the boundary from 66 starts. r²SCAN relaxed 6 of those forms, mostly the likeliest to be lowest. The perfect crystal, in a cell of 96 sites, was searched likewise. Throughout, the perfect crystal included, the guest is an added atom. It may prefer another sort of site, which isn't compared here. A guest beside a vacancy wasn't tried, and a large one may lie lower there. Relaxations ran to 0.015 eV/Å, looser than the program's default, on 5 k-points with a Gaussian smearing of 0.25 eV. Each energy is a single point on 27 k-points, at a smearing of 0.15 eV, with a search for lower electronic states, extrapolated to no smearing. In those the program solves a few k-points and interpolates to the rest, which isn't its default, and the search's trials take a coarser mesh. The other cells' meshes are about as dense. The other methods are such single points on r²SCAN's lowest structures, scaled to their own volume of CuAl2: PBEsol (480 eV, lengths × 1.0011) and RPBE (480 eV, lengths × 1.0199). Neighbours are an element's atoms up to 1.25 times as far as its nearest. A Bader charge is left out where the program warned that the basins are ill-defined. A segregation energy is a form's energy less that of the guest's lowest form in the perfect crystal, so a negative one means that the boundary binds it. Whether the guest would dissolve or precipitate isn't tested.", "known_errors": "In our tests on 6 cases in conducting compounds, twice the area moved the lowest segregation energy by 0.03 eV on average (3% of the mean size, and at most 0.05 eV), and the change in the work of separation by 0.02 eV on average (2% of the mean size, and at most 0.03 eV). Harder searches on other potentials found a form over 0.05 eV lower, in the bulk or at the boundary, in 1 of 20 random cases, and on the faces in 1 of 20. The wider cells were of NiAl, RuAl and TiN, the searches were in those, ZrN and TaN, and neither had a silicide or an antisite. An added guest in a conducting compound has many forms. ", "lab_check": "Too few measurements could be compared to pass or fail our segregation energies in conducting compounds. Against the only one, a loosely measured free energy in NiAl, r²SCAN bound the guest too strongly, by 438% of the measured size.", "clean_boundary": {"method": "r²SCAN", "crystal": "θ phase", "disorientation_deg": 68.16, "energy_J_m2": 0.283, "excess_volume_A": -0.0, "work_of_separation_J_m2": 2.2, "roomiest_hole_radius_A": 2.11, "roomiest_hole_radius_in_the_bulk_A": 1.85, "repeat_in_coincidence_cells": 1, "found_by": "A search of 873 trials on interatomic potentials, ranked by the learned PET-MAD, varied the grains' slide, the boundary's number of atoms and its repeat, at the crystal's composition. r²SCAN relaxed the lowest candidates, and this is the lowest of those that ended soundly, or the simplest that ties with it."}, "in_the_perfect_crystal": [{"form": "interstitial", "r²SCAN": {"nearest_site_of_the_clean_cell_A": 1.35, "guest_to_neighbours_A": {"Al": [1.64, 1.64]}, "guest_Voronoi_volume_A3": 11.4, "largest_move_of_the_host_A": 0.28, "guest_Bader_charge_e": -0.94}}, {"form": "interstitial", "r²SCAN": {"nearest_site_of_the_clean_cell_A": 1.49, "guest_to_neighbours_A": {"Cu": [1.65], "Al": [1.74, 1.75]}, "guest_Voronoi_volume_A3": 9.3, "largest_move_of_the_host_A": 0.25, "above_the_lowest_eV": 0.48}}], "at_the_boundary": [{"form": "interstitial, 0.3 Å from the plane", "such_places_per_nm2": 2.71, "r²SCAN": {"nearest_site_of_the_clean_cell_A": 1.53, "guest_to_neighbours_A": {"Al": [1.78, 1.8, 1.93]}, "guest_Voronoi_volume_A3": 12.0, "largest_move_of_the_host_A": 0.29, "guest_Bader_charge_e": -1.01, "segregation_energy_eV": -0.12}}, {"form": "interstitial, 1.9 Å from the plane", "such_places_per_nm2": 2.71, "r²SCAN": {"nearest_site_of_the_clean_cell_A": 1.41, "guest_to_neighbours_A": {"Al": [1.69, 1.69]}, "guest_Voronoi_volume_A3": 11.5, "largest_move_of_the_host_A": 0.29, "segregation_energy_eV": -0.04}}, {"form": "interstitial, 3.6 Å from the plane", "such_places_per_nm2": 2.71, "r²SCAN": {"nearest_site_of_the_clean_cell_A": 1.34, "guest_to_neighbours_A": {"Al": [1.63, 1.64]}, "guest_Voronoi_volume_A3": 11.3, "largest_move_of_the_host_A": 0.29, "guest_Bader_charge_e": -0.95, "segregation_energy_eV": 0.01}}, {"form": "interstitial, 3.9 Å from the plane", "such_places_per_nm2": 2.71, "r²SCAN": {"nearest_site_of_the_clean_cell_A": 1.4, "guest_to_neighbours_A": {"Al": [1.66, 1.66]}, "guest_Voronoi_volume_A3": 11.0, "largest_move_of_the_host_A": 0.26, "segregation_energy_eV": 0.06}}, {"form": "interstitial, 0.7 Å from the plane", "such_places_per_nm2": 2.71, "r²SCAN": {"nearest_site_of_the_clean_cell_A": 1.53, "guest_to_neighbours_A": {"Al": [1.7, 1.74, 2.11]}, "guest_Voronoi_volume_A3": 10.9, "largest_move_of_the_host_A": 0.21, "guest_Bader_charge_e": -1.01, "segregation_energy_eV": 0.08}}, {"form": "interstitial, 2.2 Å from the plane", "such_places_per_nm2": 2.71, "r²SCAN": {"nearest_site_of_the_clean_cell_A": 1.47, "guest_to_neighbours_A": {"Al": [1.66, 1.72]}, "guest_Voronoi_volume_A3": 10.2, "largest_move_of_the_host_A": 0.23, "guest_Bader_charge_e": -1.06, "segregation_energy_eV": 0.16}}], "lowest_form": {"segregation_energy_eV": {"r²SCAN": -0.12, "PBEsol": -0.11, "RPBE": -0.05}, "agreement": "In r²SCAN and PBEsol the boundary binds the guest. In RPBE the value is within 0.05 eV of zero. They span 0.07 eV, or 58% of the largest."}, "cohesion": {"method": "The cell is parted at the weakest cut that was found for the clean boundary (others may be as weak) by 13 Å of vacuum, with a dipole correction, and relaxed. The change in the work of separation is the guest's energy on the faces less that in its lowest form at the boundary (Rice and Wang's measure), so a positive one strengthens it and a negative one embrittles it. This is ideal brittle parting, with no plasticity, and it matters only as far as the guest gathers there. r²SCAN relaxed 7 of the potential's forms on the faces.", "lab_check": "Too few measurements could be compared to pass or fail our changes to cohesion in conducting compounds. r²SCAN had the right sign for 0 of 2 guests that mechanical tests find to strengthen NiAl's boundaries, or for 2 of 2 with the guest left where the cut finds it. No other compound was checked.", "with_the_guest_in_its_lowest_form_on_or_just_under_either_face": {"form": "added, 1.1 Å beyond the outermost plane of a face that ends in Al and Cu", "r²SCAN": {"guest_to_neighbours_A": {"Cu": [1.65], "Al": [1.76]}, "largest_move_of_the_host_A": 0.23, "guest_Bader_charge_e": -0.62, "change_in_work_function_eV": 0.12, "segregation_energy_eV": -0.66}, "change_in_work_of_separation_eV_per_guest": {"r²SCAN": -0.53, "PBEsol": -0.52, "RPBE": -0.5}, "at_this_coverage": {"r²SCAN": {"J_m2": -0.12, "percent_of_the_clean_work": -5.2}}, "agreement": "The methods agree on the sign. In r²SCAN, PBEsol and RPBE it lowers the work of separation of the boundary. They span 0.03 eV, or 6% of the largest."}, "with_the_guest_left_where_that_cut_finds_it": {"form": "added, 1.4 Å beyond the outermost plane of a face that ends in Al and Cu", "r²SCAN": {"guest_to_neighbours_A": {"Al": [1.61]}, "largest_move_of_the_host_A": 0.53, "guest_Bader_charge_e": -0.74, "change_in_work_function_eV": 0.29, "segregation_energy_eV": -0.36}, "change_in_work_of_separation_eV_per_guest": {"r²SCAN": -0.23, "PBEsol": -0.2, "RPBE": -0.3}, "at_this_coverage": {"r²SCAN": {"J_m2": -0.05, "percent_of_the_clean_work": -2.3}}, "agreement": "The methods agree on the sign. In r²SCAN, PBEsol and RPBE it lowers the work of this parting, which isn't the easiest. They span 0.10 eV, or 33% of the largest."}}, "structure": {"about": "The lowest form at the boundary, relaxed in r²SCAN, in Å, from the guest outwards. The boundary is normal to z.", "cell": [[6.84, -4.802, 0.0], [1.689, 9.603, 0.0], [0.0, 0.0, 28.107]], "atoms": "H 0.00 0.00 0.00; Al -0.77 -1.58 -0.33; Al 1.05 0.86 -1.19; Al -0.66 0.13 1.80; Al -2.26 1.36 -0.92; Al 2.45 -1.70 -0.71; Al 1.85 2.10 1.32; Cu -2.87 -0.76 1.02; Al 1.01 -2.73 1.34; Al 2.51 -0.54 2.01; Cu 3.24 0.64 -0.15; Al 0.09 3.31 -0.41; Cu -0.49 2.57 2.11; Cu -1.34 -2.24 2.14; Cu -2.92 -0.97 -1.43; Cu -0.59 2.26 -2.51; Al -1.41 -0.06 -3.22; Al 0.96 -1.65 -2.99; Cu 0.99 1.03 3.36; Cu -1.40 -2.52 -2.48; Al -2.93 1.71 1.75; Cu 0.93 0.82 -3.67; Al 0.16 -1.30 4.05; Al 0.03 -4.17 -1.07; Al 3.31 0.57 -2.79; Cu -2.00 4.04 1.00; Cu -2.13 3.84 -1.46; Al -2.85 -0.72 3.58; Al 1.80 3.15 -3.02; Al -1.33 1.42 4.33; Cu 2.35 -4.18 -0.15; Cu 0.14 -3.77 3.37; Cu 2.51 -0.43 4.55; Al 0.32 4.94 1.63; Al -2.94 2.65 -3.51; Cu 0.08 -3.98 -3.64; Al 0.99 3.51 4.01; Cu 2.41 -0.63 -4.86; Al 2.47 -2.90 3.97; Al 3.31 1.90 3.98; Al -3.74 -2.12 -3.49; Al 2.40 -4.26 -2.73; Al -0.57 2.35 -5.07; Al -1.99 4.07 3.56; Al -0.57 4.75 -3.21; Al -1.41 -2.46 -5.06; Al 0.07 -0.32 -5.80; Al -2.18 -3.40 4.32; Al 1.66 -5.35 2.01; Al 1.01 1.11 5.92; Al -2.93 0.22 -5.41; Al -1.24 6.06 -0.79; Al 2.43 1.85 -5.48; Al 1.58 -2.96 -5.46; Al -1.33 -1.04 6.25; Al 1.67 -6.55 -0.74; Al 0.17 -3.69 5.92; Cu -2.82 2.92 5.71; Cu -3.66 -1.88 5.72; Al 1.67 -1.57 6.66; Al -2.08 6.49 1.79; Cu 1.66 -5.23 4.55; Cu -1.33 1.44 6.87; Cu -2.91 2.70 -6.03; Al -0.48 3.77 6.24; Al -3.68 0.59 6.36; Al 0.92 4.48 -5.79; Cu -3.75 -2.10 -6.03; Cu -1.41 1.22 -7.20; Cu 1.57 -5.43 -4.86; Al -2.08 5.02 -5.41; Al 2.51 3.22 6.66; Al 2.43 -0.56 -7.41; Cu -2.17 -3.36 6.88; Al 0.93 2.08 -7.70; Cu 0.18 -0.03 8.04; Al 0.10 -2.72 -7.70; Al -2.26 -1.10 -7.83; Cu -2.26 -3.58 -7.20; Cu 0.08 -0.26 -8.36; Al -1.41 3.70 -7.83; Al -2.84 5.39 6.36; Al -0.65 -2.36 8.66; Al 0.19 2.45 8.66; Al 2.53 0.83 8.60; Al 3.93 1.55 -8.14; Al -3.66 -1.81 8.27; Al -2.81 3.00 8.27; Al -2.17 0.33 9.01; Al 1.59 -5.37 -7.41; Al 3.08 -3.25 -8.15; Cu -0.67 -4.83 8.04; Cu 1.69 -1.50 9.21; Cu 0.92 4.55 -8.35; Al 1.68 -3.97 8.61; Cu 1.59 -1.72 -9.52; Al -1.42 1.24 -9.75; Cu 2.53 3.30 9.21; Al 1.63 0.76 -10.08; Cu 2.43 3.09 -9.52; Al -1.32 5.13 9.01; Al 0.19 0.03 10.57; Al -0.76 -1.42 -10.49; Al -2.27 -3.56 -9.75; Al -3.75 -0.86 -10.05; Al 0.79 -4.05 -10.08; Al 0.08 3.38 -10.49; Al -2.90 3.94 -10.05; Al -2.16 -2.06 10.85; Al -1.32 2.74 10.85; Cu 3.18 -2.94 10.42; Cu 4.02 1.86 10.42; Al 3.15 -0.46 11.06; Cu 3.95 1.62 -10.70; Cu 3.11 -3.18 -10.70; Al -0.65 -4.77 10.57; Al 1.69 2.13 11.34; Al 0.85 -2.67 11.34; Cu -2.15 0.42 11.56; Cu -2.27 0.07 -11.94; Al 1.58 -1.59 -12.05; Al 0.16 0.96 -12.26; Al 2.30 -5.26 11.06; Cu -0.63 -1.13 12.62; Al 2.43 3.21 -12.05; Cu -1.31 5.22 11.56; Al -0.68 -3.84 -12.26; Al -2.23 2.51 -12.44; Cu -1.43 4.88 -11.94; Al -3.08 -2.29 -12.44; Al 3.08 0.58 -12.74; Cu -0.76 -1.39 -13.04; Cu 0.21 3.67 12.62; Al -0.66 1.41 13.28; Al 1.60 -0.39 13.33; Cu 0.09 3.41 -13.04; Al 2.24 -4.22 -12.74; Al 3.21 -2.80 13.00; Al 4.05 2.00 13.00; Al -1.51 -3.39 13.28; Al -2.88 -0.65 13.63; Cu 1.71 2.04 13.90; Cu 0.87 -2.76 13.90; Al 0.76 -5.19 13.33; Al -2.04 4.15 13.63"}, "run_times": ["relaxations with the learned potential PET-MAD, which propose the guest's sites, 3 runs (96 to 144 atoms): 116 to 174 s each on 16 vCPUs (AMD EPYC, Intel Xeon).", "r²SCAN relaxation, 23 runs (96 to 145 atoms): 94 to 538 s each on 8 vCPUs (AMD EPYC, Intel Xeon).", "r²SCAN single point, with a search for lower electronic states, in the DFT code, 3 runs (96 to 97 atoms): 359 to 418 s each on 8 vCPUs (AMD EPYC).", "PBEsol stresses of the perfect crystal, for its lattice, in the DFT code (6 atoms): 51 s on 16 vCPUs (AMD EPYC).", "PBEsol single point, with a search for lower electronic states, in the DFT code, 2 runs (96 to 97 atoms): 186 to 230 s each on 8 vCPUs (AMD EPYC, Intel Xeon).", "RPBE stresses of the perfect crystal, for its lattice, in the DFT code (6 atoms): 49 s on 16 vCPUs (AMD EPYC).", "RPBE single point, with a search for lower electronic states, in the DFT code, 2 runs (96 to 97 atoms): 233 to 235 s each on 8 vCPUs (AMD EPYC).", "r²SCAN single point, with a search for lower electronic states, in the DFT code, 4 runs (144 to 145 atoms): 35 to 60 s each on one H200.", "r²SCAN single point, with a search for lower electronic states, in the DFT code, 6 runs (145 atoms): 485 to 680 s each on 16 vCPUs (AMD EPYC, Intel Xeon).", "PBEsol single point, with a search for lower electronic states, in the DFT code, 5 runs (144 to 145 atoms): 18 to 32 s each on one H200.", "RPBE single point, with a search for lower electronic states, in the DFT code, 5 runs (144 to 145 atoms): 19 to 31 s each on one H200."]}